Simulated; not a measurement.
{"formula": "FeZrF6", "space_group": "P-1", "property": "band gap and magnetic moments under pressure", "method": {"name": "r²SCAN+U (U = 2.5 eV on Fe), from cells of slightly less and more volume with the shape and atoms relaxed, at 0 K", "program": "dft", "known_error": "In our tests of r²SCAN on nine mostly stiff crystals without moments, the gap's dE/d ln V was on average 1.0 eV from the measured one and its dE/dP 7 meV per GPa, though a soft crystal's error per GPa can be many times that, and those tests say nothing of a magnet's slopes."}, "notes": ["The remaining notes are on the crystal's structure and ground state.", "In our tests on five chlorides and bromides, the gap in r²SCAN with a U was up to 1.5 eV too narrow. We have tested no fluoride, whose gap may be several eV too narrow.", "r²SCAN+U can choose the wrong magnetic order, or give one to a crystal that really has none.", "With a U, an order of the d orbitals can distort a crystal far more than it really does."], "caution": "Some of these results are doubtful; see the notes after them.", "structure": {"cell": {"a": 5.452, "b": 5.506, "c": 5.688, "alpha": 90.55, "beta": 118.15, "gamma": 119.57}, "sites": [["Fe", "1a", 0, 0, 0], ["Zr", "1g", 0, 0.5, 0.5], ["F", "2i", 0.0839, 0.8356, 0.7477], ["F", "2i", 0.0937, 0.7473, 0.2574], ["F", "2i", 0.4908, 0.6544, 0.745]], "relaxed_in": "r²SCAN+U (U = 2.5 eV on Fe)", "starting_structure": "a calculated one from the Materials Project"}, "values": {"gap_slope_with_pressure_meV_per_GPa": null, "gap_slope_with_log_volume_eV": null, "least_direct_gap_slope_with_log_volume_eV": null, "log_moment_slope_with_log_volume": null, "hydrostatic_bulk_modulus_GPa": null}, "ground_state": {"method": "r²SCAN+U", "program": "dft", "energy_above_hull_meV_per_atom": 20, "band_gap_eV": 3.21, "magnetic_order": "antiferromagnetic"}, "notes_on_the_results": {"notes": ["Under pressure the cell's shape doesn't follow smoothly, so the numbers that follow may be far off, and don't count as results. With 2% less and more volume (steps of 0.02 in ln V), and the shape and atoms relaxed, in the same magnetic order, the pressure changes by +0.11 and −0.08 GPa, which is a bulk modulus of 4.9 GPa. Each 1% of volume changes a by 0.60%, b by 0.51% and c by 0.12%, and the angles too. The r²SCAN+U gap changes by +7 meV when squeezed and by −9 meV when stretched, so dE/d ln V is −0.40 eV and dE/dP is 82.0 meV per GPa. The least direct gap changes by +9 meV when squeezed and by −11 meV when stretched, so its dE/d ln V is −0.48 eV and its dE/dP is 98.4 meV per GPa. The integral of the spin density's size, which is 0.50 μB per atom, changes by 0.00% when squeezed and by 0.00% when stretched, so d ln m/d ln V is 0.00.", "The remaining notes are on the crystal's structure and ground state.", "The crystal's relaxation began in space group R-3 with 8 atoms in the primitive cell, and didn't keep that symmetry."]}, "run_times": {"this_property": ["r²SCAN+U relaxation in a fixed cell, 11 runs (16 atoms, 168 k-points, spin-polarised): from 38 s (1 step) to 2.4 min (5 steps) on 16 vCPUs (AMD EPYC), summing to 19 min.", "r²SCAN+U single point with band energies, 3 runs (16 atoms, 168 k-points, bands at 96 k-points, spin-polarised): 35 to 50 s each on 16 vCPUs (AMD EPYC), summing to 2.2 min.", "Together these used 5.6 vCPU-hours."]}}